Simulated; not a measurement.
{"formula": "Ta6Ni16Ge7", "space_group": "Fm-3m", "property": "Bader charges", "method": {"name": "r²SCAN, with Bader's analysis of the density", "program": "our DFT code", "known_error": "In our tests on over 100 crystals, our DFT code's and VASP's mean charges of an element differed by 0.01 e in the median, and by about 0.3 e at most, in perchlorates, where our DFT code's match a calculation with all the electrons."}, "notes": ["Sites are numbered by element in the order of the structure's list, and are given only where an element's atoms differ by 0.05 e or more.", "A Bader charge is not an oxidation state: in a salt it's usually smaller, and in an alloy it also counts how the atoms share the space.", "Our own script averages the atoms' charges, and gives any maximum of the density on a bond between two like atoms of a non-metal or metalloid to those atoms.", "Electrons between the atoms, as in an electride, count as an atom's unless the density has a maximum there.", "The values leave out spin–orbit coupling."], "values": {"mean_charges_e": {"Ta": 1.24, "Ni": -0.42, "Ge": -0.1}, "charges_of_unlike_sites_e": {"Ni1": -0.3, "Ni2": -0.54, "Ge1": 0.15, "Ge2": -0.15}, "mean_basin_volumes_Å3": {"Ta": 14.7, "Ni": 11.6, "Ge": 12.7}}, "structure": {"cell": {"a": 11.328}, "sites": [["Ta", "24e", 0.2981, 0, 0], ["Ni", "32f", 0.1171, 0.1171, 0.1171], ["Ni", "32f", 0.3337, 0.3337, 0.3337], ["Ge", "4a", 0, 0, 0], ["Ge", "24d", 0, 0.25, 0.25]], "relaxed_in": "r²SCAN", "starting_structure": "a calculated one from the Materials Project"}, "ground_state": {"method": "r²SCAN", "program": "our DFT code", "energy_above_hull_meV_per_atom": 0, "magnetic_order": "none"}, "run_times": {"this_property": ["Our DFT code, r²SCAN single point with Bader charges (29 atoms, 6×6×6 k-mesh): 1.7 min on 4 vCPUs (AMD EPYC)."]}}